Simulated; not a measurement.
{"formula": "WOBr4", "space_group": "I4", "property": "point defect", "of": {"defect": "F on O's site"}, "method": {"name": "HSE06 supercell at one k-point, with the atoms held where r²SCAN+rVV10 left them after a search in PBEsol, and corrected for its size", "program": "VASP 6.6.1, with our DFT code for the band gap and the permittivities, and pydefect 0.10.1 for the correction"}, "notes": ["Charges from +1 to −1 were calculated, in a supercell of 48 atoms whose images lie 11.9 Å apart. There, at one mean-value k-point, away from Γ, VASP relaxed eight defect structures with PBEsol, and then, with r²SCAN+rVV10, the best at each charge that the defect held. A relaxation stops, often at its first step in the second functional, once it is predicted to gain under 4 meV more in the first or 8 meV in the second, and that gain is counted. One that runs out of steps may have up to 50 meV left. The size correction (after Kumagai and Oba) uses a static permittivity of 8.2 to 9.4 by axis.", "Only the nearest neighbours are listed, so longer bonds may be left out.", "The remaining notes are on the crystal's structure and ground state.", "The gap of a halide in r²SCAN+rVV10 is typically 25 to 35% too narrow, by our tests.", "With spin–orbit coupling a gap in r²SCAN+rVV10 is usually too narrow, so it needn't be nearer the real one than the gap without."], "caution": "Some of these results are doubtful; see the notes after them.", "values": {"host_band_gap_eV": 1.8, "stable_charges": [1, 0], "further_charges_may_be_stable": true, "transition_levels": [{"charges": "+1/0", "above_valence_band_eV": null, "below_conduction_band_eV": null}]}, "structure": {"cell": {"a": 9.03, "c": 3.85}, "sites": [["W", "2a", 0, 0, 0], ["O", "2a", 0, 0, 0.4557], ["Br", "8c", 0.0715, 0.7388, 0.9377]], "relaxed_in": "r²SCAN+rVV10", "starting_structure": "a calculated one from the Materials Project"}, "ground_state": {"method": "r²SCAN+rVV10", "program": "our DFT code", "energy_above_hull_meV_per_atom": 0, "magnetic_order": "none"}, "notes_on_the_results": {"notes": ["VASP then ran HSE06 on two of the defect's structures and on the perfect cell, with the atoms held. Those are the states that were stable in r²SCAN or might become so, and the hybrid hasn't tested any other charge. The valence-band top is the perfect cell's highest level, moved by r²SCAN's step from its k-point to the true top, and the gap of 1.8 eV is HSE06's by our DFT code. These values leave out spin–orbit coupling, which narrows the ground state's gap by 0.21 eV.", "A carrier is widely spread in the hybrid. In so small a cell its exchange with itself and the size correction then make its level too deep, so that isn't settled.", "As the Fermi level rises through the gap, the defect's charge goes from +1 to 0. (+1/0) isn't settled, and came out 1.49 eV above the valence-band top and 0.32 eV below the conduction-band bottom. No negative state was found to be stable in the gap (but no starting structure put a second electron into the first one's distortion).", "Counting from the valence-band top, the study from r²SCAN+rVV10's energies, in the same gap, has (+1/0) at 1.52 eV. That study's energy at a charge of 0 isn't plain r²SCAN's, whose self-interaction tends to spread a carrier. The trapped electron's energy is taken from its orbital, as calculated in the same structure without that carrier. Not all of that study's levels are settled.", "At a charge of +1, it has 2 W at 2.04 to 2.13 Å, where O had 2 W at 1.75 to 2.10 Å. At a charge of 0, with one unpaired electron and 65% of the atoms' spin on two W, it has 2 W at 2.09 Å, where O had 2 W at 1.75 to 2.10 Å.", "At a charge of 0, HSE06 leaves a force of 0.8 eV/Å, net of any in the perfect cell, on an atom, so that state might gain up to some tenths of an eV by relaxing. At a charge of 0 a carrier has a wide orbital, which in so small a cell gains up to 0.10 eV too much by exchange with itself, so it may be bound that much less.", "At a charge of −1 the extra electrons spread widely from each of the search's usual starting structures that settled in PBEsol, whose conduction band lies too low. So three distorted starting structures were relaxed again at a k-point where that band lies 0.16 eV higher. None gave a settled structure with those electrons localised in the gap. A DX centre isn't ruled out."], "on_the_method": {"known_error": "Twenty donors' levels were 0.13 eV from measured ones on average, but the eight deeper than 0.1 eV were 0.3 off and the worst 1.2."}}, "run_times": {"this_property": ["Our DFT code, r²SCAN single point, 2 runs (6 atoms): 5 s (81 k-points) and 14 s (320 k-points) on 4 vCPUs (AMD EPYC).", "Our DFT code, r²SCAN single point with band energies, 2 runs (6 atoms, 81 k-points): 7 s (bands at 18 k-points) and 14 s (bands at 79 k-points) on 4 vCPUs (AMD EPYC).", "Our DFT code, HSE06 single point with band energies (6 atoms, 162 k-points, bands at 1 k-point): 37 s on 16 vCPUs (AMD EPYC).", "Our DFT code, r²SCAN single point with band energies (6 atoms, 192 k-points, bands at 4 k-points): 12 s on 4 vCPUs (Intel Xeon).", "Our DFT code, r²SCAN DFPT Γ-point phonons, permittivity and Born charges with their ground state (6 atoms, 160 k-points, further k-points of its own for the field's response): 20 s on 16 vCPUs (Intel Xeon).", "pydefect, finite-size charge corrections, 14 runs: 2 to 4 s each on 4 vCPUs, summing to 34 s.", "Its runs, timed or not, include those on the perfect crystal, and the semilocal search for the defect's structures."]}}